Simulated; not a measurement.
{"formula": "LiLa2ScS5", "space_group": "Cmc2_1", "property": "Bader charges", "method": {"name": "r²SCAN, with Bader's analysis of the density", "program": "our DFT code", "known_error": "In our tests on over 100 crystals, our DFT code's and VASP's mean charges of an element differed by 0.01 e in the median, and by about 0.3 e at most, in perchlorates, where our DFT code's match a calculation with all the electrons."}, "notes": ["Sites are numbered by element in the order of the structure's list, and are given only where an element's atoms differ by 0.05 e or more.", "A Bader charge is not an oxidation state: in a salt it's usually smaller, and in an alloy it also counts how the atoms share the space.", "Our own script averages the atoms' charges, and gives any maximum of the density on a bond between two like atoms of a non-metal or metalloid to those atoms.", "The remaining notes are on the crystal's structure and ground state.", "The gap in r²SCAN is typically 20 to 30% too narrow, by our tests."], "values": {"mean_charges_e": {"Li": 0.87, "La": 1.93, "Sc": 1.86, "S": -1.32}, "charges_of_unlike_sites_e": {"S1": -1.29, "S2": -1.33, "S3": -1.34, "S4": -1.28, "S5": -1.35}, "mean_basin_volumes_Å3": {"Li": 3.3, "La": 20.6, "Sc": 10.3, "S": 27.8}}, "structure": {"cell": {"a": 3.986, "b": 16.471, "c": 11.794}, "sites": [["Li", "4a", 0, 0.0458, 0], ["La", "4a", 0, 0.3711, 0.1614], ["La", "4a", 0, 0.393, 0.7793], ["Sc", "4a", 0, 0.3006, 0.4551], ["S", "4a", 0, 0.0028, 0.6855], ["S", "4a", 0, 0.1427, 0.4644], ["S", "4a", 0, 0.1905, 0.1021], ["S", "4a", 0, 0.2157, 0.8067], ["S", "4a", 0, 0.4458, 0.4031]], "relaxed_in": "r²SCAN", "starting_structure": "a calculated one from the Alexandria database"}, "ground_state": {"method": "r²SCAN", "program": "our DFT code", "energy_above_hull_meV_per_atom": 43, "magnetic_order": "none"}, "run_times": {"this_property": ["Our DFT code, r²SCAN single point with Bader charges (18 atoms, 120 k-points): 75 s on 4 vCPUs (Intel Xeon)."]}}